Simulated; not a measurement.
{"material": "amorphous SiO₂/largely crystalline HfO₂ with an oxide layer of 50% P and 50% Zr", "family": "dipole layers between amorphous silica and largely crystalline hafnia", "design": {"dopant": "Zr", "codopant": "P", "share": 50}, "added_cations_1e14_per_cm2": {"P": 3.63, "Zr": 3.63}, "method": "Learned potentials made this structure. NEP89 quenched the two films, and PET-MAD relaxed them, and then, with every mass set to 25 u, melted the middle of the stack at 5000 K, held it at 3200 K for 4.5 ps, cooled it to 1400 K in 9 ps and then to 100 K, and relaxed it. r²SCAN at 500 eV (PAW, Γ point, dipole correction) then relaxed it for up to 12 steps, towards 0.12 eV/Å. Atoms tagged 0 stayed where the potentials put them, and those tagged 2 moved as one body. The undoped stacks' and crystalline oxides' values were calculated beforehand in the DFT code, with the same PAW files. A threshold shift is the vacuum step of a blank, which is the same stack with a layer of HfO₂, less this stack's. In trials with P alone, no chain of bonds joined the silica to the hafnia in 3 of 16 cells. The shift of such a cell is that of two separate faces with the oxide between them, and not of a bonded gate stack.", "check_against_measurements": "This method missed its check: for six elements, differences between mean shifts were 0.32 V off, where 0.25 was allowed and predicting no change gives 0.44. That supports a large change's direction, and not its size. The other quantities are unchecked. No measured shift was compared for P. No measured shift was compared for Zr.", "limits": "There is no silicon channel, gate metal or fixed charge, and the layer was put at the interface by hand. The potentials have no explicit long-range electrostatics. PET-MAD's energies favour large dipoles more than r²SCAN's do, so it probably exaggerates differences between layers. The slab's free faces can set its gap. The melt's height is fixed by an assumed volume for each oxide, which the added thickness mostly repeats.", "note": "This is one small glass. Its step scatters from glass to glass by 0.6 to 1.2 V, depending on the layer, so only the mean of many is a prediction. A state's shares are as the DFT code divides it among the atoms, and another division would give other shares.", "zero_of_the_shifts": "The blank only adds HfO₂ to HfO₂, which should shift nothing, yet its vacuum step lies 0.26 ± 0.05 V from that of the stack with no layer, for an unknown cause. So the zero of these shifts is unsure by about that much, and those from the blank were mostly more negative than the measured ones.", "threshold_shift_of_all_cells_V": {"mean": -0.347, "standard_error": 0.082, "cells": 127, "mean_from_the_stack_with_no_layer": -0.082}, "r2SCAN": {"vacuum_step_hafnia_less_silica_eV": -1.427, "slab_gap_eV": 4.42, "highest_filled_state_shares": {"O": 0.95, "Si": 0.0, "Hf": 0.05, "Zr": 0.0, "P": 0.0}, "lowest_empty_state_shares": {"O": 0.35, "Si": 0.0, "Hf": 0.29, "Zr": 0.35, "P": 0.01}, "threshold_shift_V": -0.263, "largest_force_left_eV_per_angstrom": 0.118, "dopants": {"P": {"effective_coordination_number": 3.95, "oxygen_bond_angstrom": 1.535, "share_of_its_oxygens_on_Si": 0.19, "share_of_its_oxygens_on_Hf": 0.38}, "Zr": {"effective_coordination_number": 5.61, "oxygen_bond_angstrom": 2.089, "share_of_its_oxygens_on_Si": 0.14, "share_of_its_oxygens_on_Hf": 0.48}}, "Si_O_Si_bridges": 45, "oxygens_on_one_Si": 6, "O_O_bonds": 0}, "structure_from_the_learned_potentials": {"cell_angstrom": [10.5, 10.5, 30.0], "elements": "O O O O O O O O O Si O O Si Si O Si Si Si O O O O O O O Si O O O O O Si O O O O O O O O O O Si Si Si O Si O O O Si O O O Si Si O O Si Si Si O Si O Si Si O O Si O Si Si O Hf O O O O O O O Hf Hf O O O Hf Hf O Hf O O O Hf Hf O Hf O O O Hf O O O O O O Hf O O O O Hf O O Hf O Hf Hf O O O O Hf O Hf O O O O O Hf O Hf Hf O Hf Hf O Hf O Hf O O Zr O Zr O O O O O O O P O P O Zr O P O P Zr O O O O O O", "tags": "10010001001010111010110111011000110111100011001000000010111011111011000022212112122111212112221111111212121121222111112212211211122222122122212211111111111111111111111111", "positions_angstrom": [[2.277, 2.472, 10.441], [7.977, 2.748, 6.993], [0.426, 9.484, 7.576], [3.525, 8.994, 13.274], [2.584, 2.646, 5.866], [4.185, 0.449, 6.327], [9.515, 9.741, 5.389], [1.566, 5.768, 9.963], [2.039, 4.202, 7.892], [7.746, 1.691, 8.189], [9.876, 1.178, 14.447], [6.371, 1.012, 7.732], [3.183, 1.836, 9.251], [0.568, 9.525, 5.949], [5.842, 5.804, 14.571], [5.093, 4.365, 9.404], [1.473, 5.86, 11.576], [9.56, 9.828, 8.363], [6.3, 10.137, 10.396], [1.297, 8.131, 5.452], [8.486, 6.157, 10.276], [3.928, 0.536, 9.844], [8.597, 4.931, 5.752], [8.735, 8.352, 11.893], [7.458, 2.055, 9.742], [2.242, 2.872, 12.029], [0.085, 3.268, 6.364], [7.79, 6.264, 12.809], [5.195, 4.26, 11.042], [8.351, 9.051, 7.608], [9.152, 0.88, 8.193], [5.559, 10.349, 6.985], [3.735, 2.836, 12.667], [10.472, 6.364, 11.997], [2.138, 6.81, 7.628], [0.158, 10.167, 12.262], [9.763, 9.486, 9.898], [5.987, 1.793, 11.843], [1.658, 4.373, 12.184], [9.245, 4.48, 8.336], [2.243, 1.184, 8.018], [7.773, 6.522, 7.703], [8.914, 6.755, 11.724], [3.883, 7.946, 12.126], [9.147, 3.828, 6.828], [1.614, 5.299, 5.569], [5.24, 3.156, 12.235], [8.038, 7.598, 5.366], [1.598, 0.23, 5.616], [6.657, 4.666, 8.963], [1.607, 3.85, 6.374], [4.051, 5.562, 8.886], [10.165, 6.702, 6.732], [6.602, 9.758, 5.845], [7.005, 1.001, 10.905], [1.216, 6.734, 6.292], [1.391, 1.843, 12.894], [5.347, 7.303, 12.514], [4.861, 9.722, 9.763], [2.69, 1.112, 6.449], [6.496, 6.903, 13.544], [2.686, 6.83, 12.059], [9.363, 9.761, 11.437], [4.14, 8.561, 10.628], [0.557, 0.61, 13.525], [8.066, 5.465, 8.883], [4.378, 2.952, 8.898], [8.326, 0.481, 11.656], [8.619, 6.443, 6.33], [5.19, 9.317, 8.217], [2.451, 5.576, 8.64], [8.099, 9.102, 5.996], [5.662, 3.94, 22.816], [4.193, 7.44, 24.204], [2.897, 2.193, 24.579], [4.308, 5.559, 20.772], [5.339, 9.19, 24.629], [9.63, 5.529, 20.51], [1.632, 3.874, 19.028], [8.192, 3.941, 22.626], [4.996, 7.656, 19.643], [6.779, 5.69, 23.107], [1.528, 2.193, 23.104], [6.98, 2.177, 20.982], [1.784, 5.792, 20.78], [7.051, 0.566, 18.935], [1.53, 9.192, 23.102], [0.339, 5.38, 18.725], [0.09, 2.19, 24.63], [2.978, 0.525, 20.537], [6.714, 8.672, 16.995], [2.898, 9.194, 24.576], [2.896, 5.696, 24.578], [4.192, 0.44, 24.206], [5.635, 5.554, 19.134], [1.747, 2.275, 20.984], [3.107, 3.929, 20.463], [4.253, 2.19, 20.893], [3.001, 1.585, 18.403], [3.194, 1.091, 15.907], [6.129, 9.205, 19.142], [2.942, 7.442, 22.619], [2.336, 9.1, 21.017], [5.337, 5.689, 24.629], [1.224, 0.296, 19.639], [8.147, 5.693, 24.583], [7.04, 9.321, 20.972], [8.348, 3.898, 20.492], [0.412, 3.942, 22.817], [9.674, 9.227, 20.52], [0.413, 7.442, 22.816], [0.091, 9.192, 24.629], [9.443, 7.441, 24.209], [7.002, 3.714, 18.944], [9.621, 0.542, 18.563], [5.613, 2.059, 19.458], [6.992, 5.922, 17.568], [8.515, 7.343, 17.357], [4.191, 3.939, 24.207], [8.193, 0.441, 22.625], [8.338, 2.202, 16.736], [8.149, 2.193, 24.584], [8.194, 7.44, 22.625], [0.494, 2.154, 19.246], [9.534, 2.163, 20.702], [6.78, 2.192, 23.109], [7.077, 5.664, 20.831], [4.665, 0.016, 19.546], [6.985, 8.11, 14.571], [2.942, 0.442, 22.62], [5.664, 0.442, 22.817], [9.445, 0.44, 24.208], [0.414, 0.441, 22.813], [1.528, 5.693, 23.103], [3.176, 7.291, 20.54], [5.339, 2.19, 24.634], [6.78, 9.191, 23.106], [8.46, 0.43, 20.426], [5.666, 7.44, 22.816], [9.442, 3.941, 24.211], [8.148, 9.194, 24.582], [8.788, 7.378, 20.648], [2.94, 3.942, 22.622], [0.09, 5.692, 24.632], [9.341, 0.668, 16.288], [1.639, 5.945, 17.189], [8.042, 4.108, 17.083], [7.97, 4.549, 14.994], [10.112, 7.358, 18.857], [0.913, 1.75, 17.076], [1.364, 10.118, 14.498], [1.95, 10.01, 17.237], [7.637, 10.345, 15.386], [2.353, 7.78, 18.63], [2.312, 1.044, 17.143], [9.518, 5.626, 17.074], [6.591, 9.285, 15.562], [9.633, 9.05, 16.93], [0.379, 9.289, 18.628], [5.971, 3.755, 16.104], [6.461, 4.381, 14.83], [6.106, 3.622, 13.528], [2.818, 6.882, 17.393], [3.097, 9.557, 15.154], [3.043, 7.759, 16.157], [9.581, 3.72, 18.695], [4.576, 3.799, 18.997], [4.078, 6.142, 17.789], [7.677, 7.8, 19.095], [5.189, 9.753, 15.344]]}, "structure_after_r2SCAN": {"cell_angstrom": [10.5, 10.5, 30.0], "elements": "O O O O O O O O O Si O O Si Si O Si Si Si O O O O O O O Si O O O O O Si O O O O O O O O O O Si Si Si O Si O O O Si O O O Si Si O O Si Si Si O Si O Si Si O O Si O Si Si O Hf O O O O O O O Hf Hf O O O Hf Hf O Hf O O O Hf Hf O Hf O O O Hf O O O O O O Hf O O O O Hf O O Hf O Hf Hf O O O O Hf O Hf O O O O O Hf O Hf Hf O Hf Hf O Hf O Hf O O Zr O Zr O O O O O O O P O P O Zr O P O P Zr O O O O O O", "tags": "10010001001010111010110111011000110111100011001000000010111011111011000022212112122111212112221111111212121121222111112212211211122222122122212211111111111111111111111111", "positions_angstrom": [[2.335, 2.526, 10.404], [7.977, 2.748, 6.993], [0.426, 9.484, 7.576], [3.811, 8.946, 13.238], [2.584, 2.646, 5.866], [4.185, 0.449, 6.327], [9.515, 9.741, 5.389], [1.573, 5.761, 9.965], [2.039, 4.202, 7.892], [7.746, 1.691, 8.189], [10.052, 1.112, 14.436], [6.371, 1.012, 7.732], [3.213, 1.839, 9.229], [0.568, 9.525, 5.949], [5.984, 5.774, 14.603], [5.094, 4.355, 9.384], [1.488, 5.86, 11.576], [9.56, 9.828, 8.363], [6.324, 10.128, 10.386], [1.297, 8.131, 5.452], [8.51, 6.162, 10.26], [3.947, 0.538, 9.842], [8.597, 4.931, 5.752], [8.723, 8.332, 11.884], [7.463, 2.054, 9.744], [2.277, 2.882, 11.999], [0.085, 3.268, 6.364], [7.842, 6.203, 12.789], [5.187, 4.213, 11.018], [8.351, 9.051, 7.608], [9.152, 0.88, 8.193], [5.559, 10.349, 6.985], [3.751, 2.818, 12.673], [10.493, 6.363, 11.994], [2.138, 6.81, 7.628], [0.185, 10.082, 12.244], [9.753, 9.462, 9.89], [6.0, 1.762, 11.848], [1.696, 4.379, 12.187], [9.245, 4.48, 8.336], [2.243, 1.184, 8.018], [7.773, 6.522, 7.703], [8.94, 6.742, 11.709], [3.963, 7.866, 12.07], [9.147, 3.828, 6.828], [1.614, 5.299, 5.569], [5.251, 3.126, 12.223], [8.038, 7.598, 5.366], [1.598, 0.23, 5.616], [6.657, 4.666, 8.963], [1.607, 3.85, 6.374], [4.051, 5.562, 8.886], [10.165, 6.702, 6.732], [6.602, 9.758, 5.845], [7.028, 0.989, 10.905], [1.216, 6.734, 6.292], [1.416, 1.8, 12.772], [5.354, 7.055, 12.392], [4.882, 9.723, 9.76], [2.69, 1.112, 6.449], [6.514, 6.828, 13.468], [2.675, 6.864, 12.052], [9.367, 9.736, 11.431], [4.186, 8.528, 10.594], [0.681, 0.543, 13.457], [8.066, 5.465, 8.883], [4.403, 2.945, 8.841], [8.354, 0.476, 11.655], [8.619, 6.443, 6.33], [5.19, 9.317, 8.217], [2.451, 5.576, 8.64], [8.099, 9.102, 5.996], [6.066, 3.868, 22.675], [4.596, 7.368, 24.062], [3.301, 2.121, 24.438], [4.683, 5.48, 20.634], [5.743, 9.118, 24.488], [10.006, 5.429, 20.335], [1.939, 3.846, 18.916], [8.596, 3.87, 22.485], [5.328, 7.607, 19.526], [7.183, 5.618, 22.966], [1.932, 2.121, 22.963], [7.355, 2.102, 20.838], [2.174, 5.713, 20.711], [7.402, 0.479, 18.81], [1.933, 9.12, 22.96], [0.619, 5.29, 18.501], [0.494, 2.118, 24.489], [3.321, 0.452, 20.374], [6.952, 8.563, 16.846], [3.302, 9.123, 24.435], [3.3, 5.624, 24.436], [4.596, 0.368, 24.065], [5.961, 5.475, 18.997], [2.126, 2.202, 20.84], [3.453, 3.864, 20.32], [4.618, 2.107, 20.733], [3.13, 1.57, 18.272], [3.361, 1.121, 15.745], [6.445, 9.141, 18.999], [3.346, 7.37, 22.478], [2.725, 9.032, 20.881], [5.741, 5.617, 24.488], [1.518, 0.198, 19.563], [8.551, 5.621, 24.442], [7.371, 9.259, 20.831], [8.724, 3.812, 20.348], [0.816, 3.871, 22.676], [9.996, 9.125, 20.367], [0.817, 7.37, 22.675], [0.495, 9.12, 24.488], [9.847, 7.37, 24.068], [7.324, 3.686, 18.842], [9.941, 0.482, 18.453], [5.98, 1.998, 19.32], [7.298, 5.857, 17.424], [8.813, 7.268, 17.199], [4.595, 3.867, 24.066], [8.596, 0.37, 22.483], [8.43, 2.097, 16.684], [8.552, 2.122, 24.443], [8.598, 7.369, 22.484], [0.851, 2.084, 19.107], [9.902, 2.094, 20.575], [7.184, 2.12, 22.968], [7.469, 5.634, 20.689], [4.967, -0.005, 19.29], [6.912, 8.15, 14.356], [3.346, 0.37, 22.479], [6.068, 0.37, 22.676], [9.849, 0.368, 24.066], [0.818, 0.37, 22.672], [1.931, 5.621, 22.962], [3.522, 7.213, 20.407], [5.743, 2.119, 24.492], [7.184, 9.119, 22.965], [8.812, 0.352, 20.299], [6.07, 7.369, 22.675], [9.846, 3.869, 24.069], [8.552, 9.122, 24.441], [9.101, 7.255, 20.483], [3.344, 3.87, 22.481], [0.493, 5.62, 24.49], [9.501, 0.593, 16.248], [1.943, 5.911, 17.02], [8.309, 4.03, 16.945], [8.098, 4.435, 14.868], [10.413, 7.257, 18.687], [1.096, 1.73, 16.92], [1.581, 10.061, 14.354], [2.179, 9.996, 17.087], [7.867, 10.23, 15.242], [2.624, 7.738, 18.509], [2.494, 1.04, 16.978], [9.799, 5.541, 16.875], [6.747, 9.258, 15.462], [9.881, 8.998, 16.832], [0.678, 9.207, 18.523], [6.134, 3.704, 16.085], [6.576, 4.328, 14.8], [6.123, 3.618, 13.503], [3.112, 6.848, 17.275], [3.321, 9.553, 15.072], [3.366, 7.739, 16.058], [9.89, 3.613, 18.515], [4.899, 3.719, 18.847], [4.355, 6.102, 17.713], [8.0, 7.751, 18.934], [5.375, 9.864, 15.432]]}, "run_times": ["melt and quench of 2 cells with the learned potential PET-MAD, 64 runs (170 atoms): 2,089 to 5,265 s each on 4 vCPUs (AMD EPYC, Intel Xeon).", "r²SCAN relaxation, 128 runs (170 atoms): 126 to 1,198 s each on 16 vCPUs (AMD EPYC, Intel Xeon).", "HSE06 single point, 4 runs (170 atoms): 763 to 935 s each on 16 vCPUs (Intel Xeon)."]}